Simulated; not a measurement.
{"material": "amorphous Si₁O₁.₇₁N₀.₁₉ on 4H-SiC", "family": "amorphous insulators on GaN and silicon carbide", "design": {"channel": "4H-SiC", "host": "Si", "guest": "Si", "share": 0.5, "nitrogen": 0.1}, "what": "one cell of amorphous Si₁O₁.₇₁N₀.₁₉", "formula": "N8O70Si41", "method": "Quenched from the melt with the learned potential PET-MAD, which also gave the vibrations, and relaxed with its cell in r²SCAN (our DFT code). The gap with vibrations is from one snapshot, so its difference from the gap at rest is noisy. A gap is at Γ. It passes over one filled level for every 20 anions, and up to as many empty ones that are spread over fewer than ten atoms. The optical permittivity is from r²SCAN in VASP.", "check_against_measurements": {"summary": "Barriers for holes were compared with 18 photoemission values from three groups, mostly of simple oxides on GaN. A change of insulator within one group's values was 0.63 eV off, against 1.03 eV for predicting no change, but among the metal oxides alone it was hardly better than predicting no change. Barriers for electrons failed the same check (1.6 eV off, no better than no change), and oxynitrides, the interface's own dipole and the other properties are unchecked.", "properties": {"barrier for holes": {"bar": "missed, with an error in a change of 0.63 eV, where 0.5 was allowed and predicting no change gives 1.03", "least_change_taken_as_resolved": "0.65 eV"}}, "failed": {"barrier for electrons": "an error in a change of 1.63 eV, against a bar of 0.50 and 1.60 for predicting no change"}}, "known_limit": "Against 12 measured cases on GaN and SiC, ten of this method's conduction edges were within about 0.8 eV, as often high as low. MgO's was about 3 eV too low, and that of an oxide of Al and Ti 1.5 eV too high. So a change in the barrier for electrons between insulators was no better than predicting none.", "caveats": ["By our own rule, a cell is partly crystallised if its cations' strongest Bragg peak is over half a perfect crystal's. Glassy ones have 0.15 to 0.4 of it, and some lie between.", "The hybrid's gaps of these glasses can miss those of real films by about 2 eV either way. Silica's is 9.9 eV against a measured 8.9 (Afanas'ev and Stesmans, 2000), and MgO's barriers on GaN are 2.3 eV for holes and 0.1 for electrons, against a measured 1.2 and 2.8 (Supardan and colleagues, 2019)."], "quench_ps": 13.8, "partly_crystallised": false, "density_g_cm3": 2.336, "optical_permittivity_zz": 2.277, "gap_ev": {"r2scan": 5.499, "hse06": 6.528, "dielectric_dependent_pbe0": 9.144, "dielectric_dependent_pbe0_with_vibrations": 8.95}, "cations": {"Si": {"anions_around": 3.976, "median_bond_angstrom": 1.626}}, "largest_force_left_ev_angstrom": 0.021, "structure_from_learned_potential": {"lattice_angstrom": [[11.935, 0.0, 0.0], [0.0, 11.935, 0.0], [0.0, 0.0, 11.935]], "sites_fractional": [["N", 0.6495, 0.2152, 0.0398], ["O", 0.4407, 0.889, 0.7829], ["N", 0.9076, 0.6949, 0.7936], ["O", 0.3008, 0.8352, 0.9431], ["O", 0.1924, 0.3558, 0.3608], ["O", 0.662, 0.3027, 0.4401], ["O", 0.1341, 0.0869, 0.8519], ["Si", 0.194, 0.3056, 0.4875], ["O", 0.5703, 0.365, 0.2519], ["O", 0.9168, 0.8838, 0.1116], ["O", 0.6317, 0.1667, 0.822], ["N", 0.2782, 0.5918, 0.6757], ["O", 0.2313, 0.2738, 0.9221], ["N", 0.5184, 0.8124, 0.1827], ["Si", 0.3803, 0.8282, 0.2177], ["O", 0.2884, 0.752, 0.1474], ["Si", 0.3966, 0.5862, 0.7357], ["Si", 0.8118, 0.5925, 0.8297], ["O", 0.1741, 0.4214, 0.7803], ["O", 0.8856, 0.6817, 0.5729], ["O", 0.8639, 0.2447, 0.1438], ["Si", 0.3685, 0.1479, 0.3899], ["Si", 0.6344, 0.7694, 0.4586], ["Si", 0.6801, 0.2614, 0.9072], ["Si", 0.0314, 0.9412, 0.1575], ["O", 0.6868, 0.1725, 0.2529], ["Si", 0.2524, 0.8598, 0.0677], ["O", 0.1967, 0.413, 0.5663], ["O", 0.6958, 0.8811, 0.0826], ["Si", 0.9931, 0.204, 0.1332], ["Si", 0.8972, 0.8406, 0.8036], ["Si", 0.0069, 0.5779, 0.2618], ["O", 0.159, 0.8453, 0.4781], ["O", 0.8103, 0.2845, 0.8786], ["O", 0.7113, 0.6851, 0.1477], ["O", 0.2286, 0.116, 0.0618], ["Si", 0.7867, 0.5831, 0.1007], ["O", 0.8978, 0.119, 0.558], ["O", 0.6073, 0.376, 0.8825], ["N", 0.7262, 0.2999, 0.6676], ["Si", 0.6424, 0.183, 0.6873], ["O", 0.8666, 0.3365, 0.5], ["Si", 0.633, 0.5817, 0.6408], ["N", 0.856, 0.8938, 0.6687], ["O", 0.0364, 0.6909, 0.3345], ["Si", 0.4255, 0.8929, 0.4435], ["O", 0.2424, 0.8684, 0.6973], ["O", 0.0633, 0.2925, 0.2055], ["O", 0.7519, 0.8291, 0.4743], ["Si", 0.5642, 0.8853, 0.0638], ["Si", 0.9799, 0.6626, 0.6713], ["O", 0.3586, 0.0559, 0.6629], ["Si", 0.751, 0.171, 0.1308], ["Si", 0.8445, 0.0401, 0.6578], ["O", 0.3845, 0.4231, 0.8583], ["O", 0.528, 0.5793, 0.1985], ["O", 0.5092, 0.5369, 0.6806], ["O", 0.3629, 0.8157, 0.3509], ["Si", 0.1759, 0.5002, 0.6675], ["O", 0.0835, 0.9912, 0.6477], ["O", 0.4893, 0.426, 0.0571], ["Si", 0.9495, 0.2465, 0.5632], ["Si", 0.3633, 0.9225, 0.6786], ["O", 0.9533, 0.8605, 0.4586], ["O", 0.0147, 0.0751, 0.1736], ["O", 0.4369, 0.1567, 0.1421], ["O", 0.5193, 0.1969, 0.6282], ["Si", 0.4828, 0.3666, 0.9371], ["Si", 0.157, 0.1688, 0.9589], ["O", 0.8013, 0.5926, 0.9653], ["O", 0.9053, 0.5894, 0.1696], ["O", 0.3257, 0.265, 0.7209], ["O", 0.4216, 0.672, 0.8355], ["O", 0.3891, 0.0202, 0.4283], ["Si", 0.576, 0.4594, 0.1566], ["O", 0.5243, 0.8063, 0.9625], ["Si", 0.0583, 0.8175, 0.3858], ["O", 0.9203, 0.0778, 0.7678], ["Si", 0.8619, 0.8145, 0.5472], ["O", 0.6077, 0.694, 0.5683], ["O", 0.8184, 0.8862, 0.907], ["Si", 0.2756, 0.3437, 0.8178], ["O", 0.5575, 0.8764, 0.4304], ["O", 0.711, 0.07, 0.6516], ["O", 0.9515, 0.2931, 0.6936], ["O", 0.4556, 0.2314, 0.9452], ["O", 0.697, 0.6132, 0.7573], ["Si", 0.8118, 0.9281, 0.0373], ["O", 0.6971, 0.4911, 0.5599], ["O", 0.0742, 0.8958, 0.2772], ["Si", 0.7365, 0.3613, 0.5366], ["O", 0.284, 0.1393, 0.2829], ["Si", 0.6049, 0.2574, 0.3255], ["O", 0.0744, 0.2418, 0.5108], ["O", 0.0646, 0.7648, 0.6545], ["N", 0.3124, 0.219, 0.5025], ["O", 0.8548, 0.4719, 0.781], ["O", 0.7084, 0.4718, 0.1212], ["O", 0.0187, 0.8968, 0.8354], ["O", 0.4916, 0.195, 0.3618], ["Si", 0.5968, 0.6949, 0.2197], ["Si", 0.3188, 0.0903, 0.1601], ["Si", 0.1372, 0.8688, 0.6128], ["Si", 0.3814, 0.1849, 0.6282], ["O", 0.4036, 0.8549, 0.5694], ["Si", 0.0441, 0.0175, 0.7777], ["O", 0.1242, 0.9012, 0.0651], ["N", 0.333, 0.9489, 0.152], ["Si", 0.4177, 0.7994, 0.8816], ["O", 0.1192, 0.5163, 0.2051], ["O", 0.9871, 0.4655, 0.3413], ["O", 0.8013, 0.06, 0.0682], ["Si", 0.0942, 0.4008, 0.2793], ["Si", 0.52, 0.1492, 0.036], ["O", 0.0477, 0.5482, 0.6587], ["O", 0.5346, 0.0138, 0.0235], ["Si", 0.8393, 0.339, 0.7559], ["O", 0.6305, 0.6898, 0.3503], ["O", 0.0362, 0.2084, 0.0046]]}, "structure_after_r2scan": {"lattice_angstrom": [[12.159, 0.223, -0.15], [0.223, 11.836, -0.505], [-0.15, -0.505, 11.801]], "sites_fractional": [["N", 0.6558, 0.1922, 0.0336], ["O", 0.4266, 0.9167, 0.7936], ["N", 0.9005, 0.7006, 0.7876], ["O", 0.292, 0.8247, 0.9317], ["O", 0.1732, 0.3614, 0.3949], ["O", 0.6599, 0.2925, 0.4581], ["O", 0.116, 0.0862, 0.8639], ["Si", 0.1816, 0.2895, 0.5061], ["O", 0.6172, 0.405, 0.2828], ["O", 0.9167, 0.8628, 0.0902], ["O", 0.6427, 0.1611, 0.8113], ["N", 0.2781, 0.5632, 0.6162], ["O", 0.2067, 0.2813, 0.9003], ["N", 0.5269, 0.8173, 0.1729], ["Si", 0.392, 0.8464, 0.2111], ["O", 0.3045, 0.7572, 0.146], ["Si", 0.3916, 0.5961, 0.6764], ["Si", 0.8116, 0.6002, 0.8301], ["O", 0.2095, 0.4762, 0.8093], ["O", 0.9094, 0.6735, 0.5618], ["O", 0.8563, 0.225, 0.1433], ["Si", 0.3832, 0.1783, 0.3877], ["Si", 0.6345, 0.7629, 0.4592], ["Si", 0.6823, 0.2536, 0.9114], ["Si", 0.0261, 0.9239, 0.1443], ["O", 0.6731, 0.1839, 0.2565], ["Si", 0.2553, 0.8533, 0.0622], ["O", 0.1662, 0.3701, 0.6194], ["O", 0.6977, 0.8332, 0.0461], ["Si", 0.9871, 0.1945, 0.1405], ["Si", 0.8839, 0.8477, 0.7953], ["Si", 0.003, 0.5658, 0.2589], ["O", 0.149, 0.839, 0.4726], ["O", 0.8067, 0.2899, 0.8878], ["O", 0.7207, 0.6804, 0.1797], ["O", 0.2383, 0.1379, 0.0569], ["Si", 0.7879, 0.5834, 0.1002], ["O", 0.8977, 0.1058, 0.5521], ["O", 0.596, 0.3629, 0.9007], ["N", 0.7256, 0.3033, 0.6738], ["Si", 0.6432, 0.186, 0.6788], ["O", 0.8686, 0.3252, 0.5068], ["Si", 0.6365, 0.5877, 0.6375], ["N", 0.8471, 0.888, 0.6551], ["O", 0.0383, 0.6864, 0.3212], ["Si", 0.4593, 0.9335, 0.4426], ["O", 0.2537, 0.876, 0.6757], ["O", 0.0431, 0.2667, 0.2463], ["O", 0.7629, 0.774, 0.4457], ["Si", 0.5684, 0.8626, 0.0454], ["Si", 0.9888, 0.666, 0.674], ["O", 0.3404, 0.089, 0.6889], ["Si", 0.7431, 0.1583, 0.1407], ["Si", 0.8381, 0.0357, 0.6457], ["O", 0.3775, 0.4165, 0.9263], ["O", 0.5338, 0.5818, 0.1663], ["O", 0.5115, 0.5414, 0.6483], ["O", 0.387, 0.8588, 0.3478], ["Si", 0.1801, 0.4973, 0.6765], ["O", 0.0754, 0.9856, 0.6541], ["O", 0.5073, 0.3761, 0.097], ["Si", 0.9496, 0.2318, 0.567], ["Si", 0.3594, 0.9537, 0.6822], ["O", 0.9449, 0.8586, 0.4508], ["O", 0.0109, 0.06, 0.1479], ["O", 0.4502, 0.1441, 0.1402], ["O", 0.5168, 0.1982, 0.6286], ["Si", 0.4821, 0.343, 0.9645], ["Si", 0.152, 0.1833, 0.9619], ["O", 0.7978, 0.6109, 0.9677], ["O", 0.9098, 0.5761, 0.1592], ["O", 0.3485, 0.3055, 0.7342], ["O", 0.403, 0.6956, 0.7734], ["O", 0.4521, 0.0626, 0.413], ["Si", 0.595, 0.458, 0.1625], ["O", 0.5083, 0.785, 0.9452], ["Si", 0.0503, 0.8162, 0.3767], ["O", 0.9054, 0.0776, 0.7649], ["Si", 0.8642, 0.7984, 0.5317], ["O", 0.6143, 0.7042, 0.5755], ["O", 0.8058, 0.906, 0.8957], ["Si", 0.2812, 0.3668, 0.8411], ["O", 0.5855, 0.8898, 0.4492], ["O", 0.7086, 0.0716, 0.626], ["O", 0.9478, 0.2822, 0.7023], ["O", 0.4584, 0.2063, 0.9426], ["O", 0.6928, 0.6164, 0.7622], ["Si", 0.802, 0.9094, 0.0342], ["O", 0.7102, 0.4944, 0.5607], ["O", 0.0591, 0.8933, 0.2717], ["Si", 0.7425, 0.3587, 0.5455], ["O", 0.2963, 0.1516, 0.2818], ["Si", 0.6043, 0.2834, 0.3332], ["O", 0.0699, 0.2155, 0.5093], ["O", 0.0775, 0.7623, 0.6619], ["N", 0.313, 0.2237, 0.5102], ["O", 0.8554, 0.4723, 0.7883], ["O", 0.7156, 0.4695, 0.1049], ["O", 0.003, 0.9006, 0.8349], ["O", 0.4758, 0.2622, 0.3515], ["Si", 0.5931, 0.696, 0.2171], ["Si", 0.3265, 0.0992, 0.1533], ["Si", 0.1368, 0.8648, 0.6105], ["Si", 0.3821, 0.2045, 0.6404], ["O", 0.4192, 0.9141, 0.5663], ["Si", 0.0289, 0.0182, 0.7822], ["O", 0.1253, 0.8785, 0.062], ["N", 0.332, 0.9554, 0.1394], ["Si", 0.4051, 0.8068, 0.8617], ["O", 0.1095, 0.4829, 0.2139], ["O", 0.9733, 0.4728, 0.3499], ["O", 0.7756, 0.0258, 0.112], ["Si", 0.0779, 0.3887, 0.303], ["Si", 0.5283, 0.1289, 0.0303], ["O", 0.0543, 0.5485, 0.6762], ["O", 0.5467, 0.9925, 0.0123], ["Si", 0.8375, 0.3367, 0.7663], ["O", 0.5842, 0.6875, 0.3524], ["O", 0.0404, 0.2295, 0.025]]}, "run_times": ["r²SCAN and HSE06 on the channel's crystal in our DFT code (8 atoms): 8 s on 16 vCPUs (Intel Xeon).", "melt, quench and vibrations of the glass with PET-MAD, 6 runs (119 atoms): 1,652 to 2,579 s each on 4 vCPUs (AMD EPYC).", "r²SCAN relaxation of the glass in our DFT code, 6 runs (119 atoms): 101 to 241 s each on 16 vCPUs (AMD EPYC, Intel Xeon).", "levels of the glass in our DFT code, once with HSE06 and twice with dielectric-dependent PBE0, 6 runs (119 atoms): 208 to 285 s each on 16 vCPUs (AMD EPYC).", "melt and quench of the insulator on the channel with PET-MAD, 10 runs (290 atoms): 1,496 to 2,733 s each on 16 vCPUs (AMD EPYC).", "r²SCAN relaxation of the stack in our DFT code, 10 runs (386 atoms): 144 to 553 s each on 16 vCPUs (AMD EPYC, Intel Xeon)."]}